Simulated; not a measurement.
{"material": "NbB on ZnO(10-10)", "family": "contacts to zinc oxide and gallium oxide", "design": {"semiconductor": "ZnO", "face": "(10-10)", "contact": "NbB"}, "name": "NbB on ZnO(10-10)", "semiconductor": "ZnO", "semiconductor_face": "(10-10)", "contact": "NbB", "contact_structure": "relaxed from COD 1511254", "contact_space_group": "Cmcm", "spin": "none, so any magnetic order is left out", "terminating_element": null, "segregated_element": null, "method": "Periodic cells of alternating semiconductor and contact, each with two interfaces and its own orientation of the contact, which takes the strain. The learned potential PET-MAD chose each cell's endings and arrangement. Our DFT code then relaxed all but the semiconductor's middle in r²SCAN (PAW, 480 eV). A barrier joins r²SCAN's Fermi level to the bulk's HSE06 band edges through the electrostatic potential in that middle, with spin–orbit coupling in the valence edge. It and the interface energy are means of the cell's two interfaces. The interface energy is against the bulk semiconductor and the strained contact, whose strain energy is the learned potential's, at the chemical potentials given, which are in the middle of any range that is left free, and against the pure element for any added atoms. That with no reservoir has each cell at the potentials that favour it least, of those that the two crystals allow. A relaxation has settled once its forces are under 0.12 eV/Å and the next step promises under 0.03 eV, or once they are under 0.35 eV/Å and two steps have gained under 0.03 eV.", "check_against_measurements": {"summary": "This method failed its comparison with measurements on such contacts. Against published electron barriers of 28 contacts on ZnO and β-Ga₂O₃, it was 0.57 eV off (root mean square), and 0.28 eV too low on average. The difference between two contacts was 0.75 eV off, which is worse than the 0.25 eV of predicting none, as it makes barriers vary with the metal far more than measured ones do. Compounds and interface energies are unchecked. That comparison came before the search was made to favour stoichiometric faces, and a rerun of most of its cases was still worse than predicting none. The calculated gaps of ZnO and β-Ga₂O₃ are only 2.50 and 4.19 eV, against a measured 3.35 (as quoted in Allen's thesis, University of Canterbury, 2008) and 4.88 (as quoted by Mock et al., Physical Review B 96, 245205, 2017), so hole barriers are probably too low. So these values are this method's, and aren't known to be a real contact's.", "properties": {}}, "notes": ["with one cell, the barrier is that of the arrangement found, and another search could give a different one", "every interface is clean and at 0 K; the search lets the outer 3 to 4 Å of each crystal mix, which for a reactive metal can take up most or all of the contact, as that may be only 11 Å thick", "the search is short and can miss the lowest arrangement, and the barriers have no image lowering or band bending", "the k-mesh is shifted to leave out the zone's centre, so states at a band's very edge aren't sampled; a negative barrier means that the Fermi level lies in the band, and its size is rough", "VASP supplied the band edges' small steps from the k-mesh to the true extrema, and the spin–orbit shift", "in choosing the cells, any more or less O than a stoichiometric face has was priced at whichever end of the semiconductor's range of chemical potentials favours it least"], "caution": "Some of these results are doubtful; see the notes after them.", "electron_barrier_eV": 0.03, "hole_barrier_eV": 2.47, "hse06_band_gap_eV": 2.5, "interface_energy_J_per_m2": 0.73, "interface_energy_with_no_reservoir_J_per_m2": 2.12, "values_are": "means over the cells", "cells_without_a_result": 0, "barrier_standard_error_eV": 0.27, "barrier_standard_error_is": "from the 0.27 eV by which such a contact's cells usually scatter", "chemical_potentials_against_the_elements_eV": {"Zn": -1.64, "O": -1.64, "Nb": -0.85, "B": -0.85}, "cells": [{"contact_face": "(021)", "contact_strains_percent": [-1.8, -3.2], "area_angstrom2": 67.7, "formula": "B40Nb48O75Zn72", "electron_barrier_eV": 0.03, "hole_barrier_eV": 2.47, "interface_energy_J_per_m2": 0.73, "rough_electron_barriers_at_the_semiconductors_upper_and_lower_faces_from_the_field_in_its_middle_eV": [0.08, -0.03], "k_mesh": [4, 4, 1], "largest_force_eV_per_angstrom": 0.031, "relaxation_settled": true, "thickest_mixed_layer_angstrom": 0.0, "contact_atoms": 88, "contact_atoms_over_3.6_angstrom_from_the_semiconductors": 56, "structure_from_the_learned_potential": {"lattice_angstrom": [[6.478, 0.0, 0.0], [0.0, 10.451, 0.0], [2.833, 1.786, 40.603]], "species": ["Nb", "Nb", "Nb", "Nb", "Nb", "Nb", "Nb", "Nb", "B", "B", "B", "B", "B", "B", "B", "B", "Nb", "Nb", "Nb", "Nb", "Nb", "Nb", "Nb", "Nb", "O", "O", "O", "O", "O", "Zn", "Zn", "Zn", "Zn", "Zn", "Zn", "Zn", "Zn", "O", "O", "O", "O", "O", "O", "O", "O", "Zn", "Zn", "Zn", "Zn", "Zn", "Zn", "Zn", "Zn", "O", "O", "O", "O", "O", "O", "O", "O", "Zn", "Zn", "Zn", "Zn", "Zn", "O", "Zn", "O", "Zn", "O", "Zn", "O", "Zn", "O", "Zn", "O", "Zn", "O", "Zn", "O", "Zn", "O", "Zn", "O", "Zn", "O", "Zn", "O", "Zn", "O", "Zn", "O", "Zn", "O", "Zn", "O", "Zn", "O", "Zn", "O", "Zn", "O", "Zn", "O", "Zn", "O", "Zn", "O", "Zn", "O", "Zn", "O", "Zn", "O", "Zn", "O", "Zn", "O", "Zn", "O", "Zn", "O", "Zn", "O", "Zn", "O", "Zn", "O", "Zn", "Zn", "Zn", "Zn", "O", "O", "O", "O", "O", "O", "O", "O", "Zn", "Zn", "Zn", "Zn", "Zn", "Zn", "Zn", "Zn", "O", "O", "O", "O", "O", "O", "O", "O", "Zn", "Zn", "Zn", "Zn", "Zn", "Zn", "Zn", "Zn", "O", "O", "O", "O", "O", "O", "Nb", "Nb", "Nb", "Nb", "Nb", "Nb", "Nb", "Nb", "B", "B", "B", "B", "B", "B", "B", "B", "Nb", "Nb", "Nb", "Nb", "Nb", "Nb", "Nb", "Nb", "B", "B", "B", "B", "B", "B", "B", "B", "Nb", "Nb", "Nb", "Nb", "Nb", "Nb", "Nb", "Nb", "B", "B", "B", "B", "B", "B", "B", "B", "Nb", "Nb", "Nb", "Nb", "Nb", "Nb", "Nb", "Nb", "B", "B", "B", "B", "B", "B", "B", "B"], "cartesian_positions_angstrom": [[5.597, 7.11, -16.502], [2.357, 7.11, -16.502], [3.945, 1.886, -16.503], [0.706, 1.887, -16.502], [3.952, 9.44, -16.265], [0.713, 9.438, -16.265], [5.594, 4.221, -16.264], [2.348, 4.219, -16.263], [2.314, 0.501, -15.416], [5.56, 0.501, -15.414], [3.988, 5.733, -15.407], [0.75, 5.728, -15.401], [0.751, 7.435, -14.843], [3.991, 7.438, -14.842], [5.553, 2.219, -14.841], [2.313, 2.218, -14.836], [3.931, 3.72, -13.919], [2.358, 8.922, -13.883], [5.601, 8.919, -13.879], [0.713, 3.68, -13.835], [3.908, 0.837, -13.662], [0.676, 0.838, -13.658], [2.397, 6.055, -13.646], [5.65, 6.05, -13.644], [5.465, 0.095, -12.382], [2.287, 0.113, -12.376], [4.073, 5.355, -12.348], [0.828, 5.339, -12.333], [0.558, 2.371, -12.23], [4.01, 7.828, -11.968], [0.802, 7.846, -11.96], [2.514, 2.651, -11.813], [5.102, 2.543, -11.807], [1.763, 10.342, -10.369], [5.007, 10.317, -10.358], [1.443, 5.13, -10.328], [4.674, 5.152, -10.316], [4.642, 8.374, -10.191], [1.4, 8.392, -10.179], [1.894, 3.221, -10.072], [5.044, 3.225, -10.031], [0.139, 0.557, -9.452], [3.382, 0.548, -9.439], [6.313, 5.791, -9.418], [3.067, 5.805, -9.41], [0.244, 2.525, -9.264], [6.257, 7.747, -9.235], [3.015, 7.759, -9.235], [3.456, 2.497, -9.118], [0.041, 10.422, -7.511], [3.28, 10.41, -7.489], [6.427, 5.174, -7.488], [3.186, 5.194, -7.48], [6.413, 8.447, -7.443], [0.072, 3.202, -7.436], [3.176, 8.439, -7.436], [3.303, 3.227, -7.354], [4.9, 0.601, -6.581], [1.656, 0.599, -6.58], [4.815, 5.833, -6.574], [1.566, 5.834, -6.572], [1.551, 7.811, -6.499], [4.799, 7.81, -6.498], [4.944, 2.58, -6.478], [1.669, 2.577, -6.474], [4.86, 0.006, -4.667], [4.854, 8.478, -4.671], [4.856, 5.234, -4.665], [4.866, 3.255, -4.657], [1.62, 0.005, -4.666], [1.615, 8.477, -4.672], [1.617, 5.235, -4.664], [1.622, 3.256, -4.654], [3.239, 7.846, -3.74], [3.239, 5.866, -3.74], [3.239, 2.62, -3.74], [3.239, 0.64, -3.74], [6.478, 7.846, -3.74], [6.478, 5.866, -3.74], [6.478, 2.62, -3.74], [6.478, 0.64, -3.74], [6.478, 0.008, -1.87], [6.478, 8.479, -1.87], [6.478, 5.233, -1.87], [6.478, 3.253, -1.87], [3.239, 0.008, -1.87], [3.239, 8.479, -1.87], [3.239, 5.233, -1.87], [3.239, 3.253, -1.87], [4.858, 7.846, -0.935], [4.858, 5.866, -0.935], [4.858, 2.62, -0.935], [4.858, 0.64, -0.935], [1.619, 7.846, -0.935], [1.619, 5.866, -0.935], [1.619, 2.62, -0.935], [1.619, 0.64, -0.935], [1.619, 0.008, 0.935], [1.619, 8.479, 0.935], [1.619, 5.233, 0.935], [1.619, 3.253, 0.935], [4.858, 0.008, 0.935], [4.858, 8.479, 0.935], [4.858, 5.233, 0.935], [4.858, 3.253, 0.935], [6.478, 7.846, 1.87], [6.478, 5.866, 1.87], [6.478, 2.62, 1.87], [6.478, 0.64, 1.87], [3.239, 7.846, 1.87], [3.239, 5.866, 1.87], [3.239, 2.62, 1.87], [3.239, 0.64, 1.87], [3.239, 0.008, 3.74], [3.239, 8.479, 3.74], [3.239, 5.233, 3.74], [3.239, 3.253, 3.74], [6.478, 0.008, 3.74], [6.478, 8.479, 3.74], [6.478, 5.233, 3.74], [6.478, 3.253, 3.74], [1.62, 7.854, 4.673], [1.624, 5.875, 4.641], [1.62, 2.618, 4.672], [1.615, 0.637, 4.674], [4.858, 7.849, 4.668], [4.857, 5.872, 4.641], [4.857, 2.624, 4.675], [4.857, 0.644, 4.66], [1.67, 5.189, 6.459], [4.87, 5.189, 6.462], [4.821, 10.422, 6.482], [1.579, 10.431, 6.509], [4.862, 8.448, 6.578], [1.638, 8.454, 6.584], [1.62, 3.21, 6.59], [4.849, 3.211, 6.593], [0.03, 5.854, 7.305], [3.27, 5.813, 7.402], [3.213, 0.622, 7.412], [6.426, 0.601, 7.441], [0.012, 7.816, 7.492], [3.251, 7.781, 7.499], [6.474, 2.575, 7.503], [3.232, 2.598, 7.551], [0.103, 5.102, 9.066], [3.142, 10.368, 9.192], [3.335, 5.117, 9.235], [6.3, 10.408, 9.255], [0.024, 8.438, 9.429], [3.294, 8.41, 9.44], [6.477, 3.164, 9.451], [3.21, 3.153, 9.505], [1.678, 5.868, 9.93], [4.997, 5.817, 9.958], [1.526, 0.503, 10.116], [4.692, 0.58, 10.267], [1.659, 7.816, 10.342], [4.906, 7.756, 10.343], [4.867, 2.548, 10.419], [1.567, 2.452, 10.441], [1.556, 5.266, 11.714], [5.453, 5.258, 11.716], [0.674, 10.188, 11.809], [3.657, 10.404, 11.894], [0.301, 1.596, 12.232], [3.497, 5.414, 12.238], [5.182, 7.604, 12.413], [1.88, 7.559, 12.429], [5.009, 3.316, 12.44], [1.99, 3.346, 12.509], [5.289, 1.598, 13.649], [1.843, 1.605, 13.668], [3.543, 6.833, 13.678], [0.301, 6.849, 13.686], [3.534, 4.0, 13.799], [0.301, 4.04, 13.824], [5.185, 9.184, 13.862], [2.008, 9.179, 13.861], [3.567, 0.261, 14.814], [0.326, 0.199, 14.852], [5.166, 5.479, 14.852], [1.913, 5.477, 14.859], [3.56, 1.969, 15.359], [0.317, 1.941, 15.408], [5.166, 7.179, 15.43], [1.929, 7.177, 15.432], [5.168, 3.458, 16.245], [1.935, 3.456, 16.247], [0.317, 8.684, 16.275], [3.557, 8.693, 16.279], [3.549, 5.783, 16.495], [0.307, 5.784, 16.501], [1.948, 0.561, 16.503], [5.169, 0.562, 16.503], [0.314, 2.072, 17.35], [3.554, 2.076, 17.352], [1.934, 7.297, 17.368], [5.171, 7.298, 17.367], [0.314, 3.774, 18.026], [3.553, 3.774, 18.026], [1.936, 8.999, 18.042], [5.175, 9.0, 18.042], [0.316, 0.052, 18.897], [3.555, 0.053, 18.901], [1.933, 5.273, 18.896], [5.172, 5.274, 18.896], [0.316, 7.595, 19.106], [3.555, 7.594, 19.105], [1.935, 2.371, 19.096], [5.173, 2.371, 19.096], [0.314, 3.873, 19.956], [3.553, 3.873, 19.957], [1.935, 9.1, 19.961], [5.174, 9.1, 19.962], [0.316, 5.583, 20.64], [3.555, 5.583, 20.639], [1.934, 0.36, 20.642], [5.174, 0.36, 20.642], [0.312, 1.864, 21.496], [3.551, 1.864, 21.496], [1.938, 7.088, 21.497], [5.176, 7.088, 21.497], [0.318, 9.408, 21.704], [3.556, 9.408, 21.703], [1.934, 4.182, 21.701], [5.172, 4.182, 21.701], [0.318, 5.684, 22.568], [3.557, 5.684, 22.567], [1.932, 0.459, 22.566], [5.171, 0.459, 22.566], [0.325, 7.388, 23.236], [3.564, 7.39, 23.236], [1.927, 2.162, 23.239], [5.166, 2.162, 23.239]]}, "structure_relaxed_in_r2scan": {"lattice_angstrom": [[6.478, 0.0, 0.0], [0.0, 10.451, 0.0], [2.831, 1.727, 40.575]], "species": ["Nb", "Nb", "Nb", "Nb", "Nb", "Nb", "Nb", "Nb", "B", "B", "B", "B", "B", "B", "B", "B", "Nb", "Nb", "Nb", "Nb", "Nb", "Nb", "Nb", "Nb", "O", "O", "O", "O", "O", "Zn", "Zn", "Zn", "Zn", "Zn", "Zn", "Zn", "Zn", "O", "O", "O", "O", "O", "O", "O", "O", "Zn", "Zn", "Zn", "Zn", "Zn", "Zn", "Zn", "Zn", "O", "O", "O", "O", "O", "O", "O", "O", "Zn", "Zn", "Zn", "Zn", "Zn", "O", "Zn", "O", "Zn", "O", "Zn", "O", "Zn", "O", "Zn", "O", "Zn", "O", "Zn", "O", "Zn", "O", "Zn", "O", "Zn", "O", "Zn", "O", "Zn", "O", "Zn", "O", "Zn", "O", "Zn", "O", "Zn", "O", "Zn", "O", "Zn", "O", "Zn", "O", "Zn", "O", "Zn", "O", "Zn", "O", "Zn", "O", "Zn", "O", "Zn", "O", "Zn", "O", "Zn", "O", "Zn", "O", "Zn", "O", "Zn", "O", "Zn", "O", "Zn", "Zn", "Zn", "Zn", "O", "O", "O", "O", "O", "O", "O", "O", "Zn", "Zn", "Zn", "Zn", "Zn", "Zn", "Zn", "Zn", "O", "O", "O", "O", "O", "O", "O", "O", "Zn", "Zn", "Zn", "Zn", "Zn", "Zn", "Zn", "Zn", "O", "O", "O", "O", "O", "O", "Nb", "Nb", "Nb", "Nb", "Nb", "Nb", "Nb", "Nb", "B", "B", "B", "B", "B", "B", "B", "B", "Nb", "Nb", "Nb", "Nb", "Nb", "Nb", "Nb", "Nb", "B", "B", "B", "B", "B", "B", "B", "B", "Nb", "Nb", "Nb", "Nb", "Nb", "Nb", "Nb", "Nb", "B", "B", "B", "B", "B", "B", "B", "B", "Nb", "Nb", "Nb", "Nb", "Nb", "Nb", "Nb", "Nb", "B", "B", "B", "B", "B", "B", "B", "B"], "cartesian_positions_angstrom": [[5.606, 7.131, -16.482], [2.364, 7.13, -16.48], [3.956, 1.904, -16.49], [0.717, 1.901, -16.486], [3.966, 9.465, -16.25], [0.724, 9.467, -16.253], [5.599, 4.252, -16.247], [2.356, 4.251, -16.246], [2.328, 0.516, -15.393], [5.57, 0.517, -15.394], [3.995, 5.756, -15.39], [0.757, 5.744, -15.364], [0.757, 7.46, -14.827], [3.994, 7.466, -14.828], [5.572, 2.244, -14.822], [2.319, 2.245, -14.823], [3.94, 3.757, -13.932], [2.354, 8.946, -13.876], [5.604, 8.941, -13.873], [0.727, 3.692, -13.814], [3.927, 0.863, -13.684], [0.683, 0.847, -13.671], [2.414, 6.098, -13.657], [5.639, 6.098, -13.662], [5.478, 0.127, -12.356], [2.284, 0.157, -12.35], [4.088, 5.423, -12.314], [0.831, 5.364, -12.316], [0.585, 2.4, -12.221], [4.034, 7.793, -11.948], [0.805, 7.813, -11.943], [2.537, 2.634, -11.82], [5.126, 2.564, -11.836], [1.759, 10.354, -10.397], [5.002, 10.326, -10.384], [1.448, 5.146, -10.359], [4.677, 5.173, -10.34], [4.619, 8.405, -10.157], [1.377, 8.426, -10.153], [1.898, 3.248, -10.067], [5.048, 3.251, -10.041], [0.134, 0.574, -9.446], [3.376, 0.565, -9.429], [6.317, 5.806, -9.409], [3.067, 5.82, -9.399], [0.245, 2.545, -9.296], [6.241, 7.768, -9.25], [2.994, 7.78, -9.25], [3.46, 2.521, -9.143], [0.039, 10.429, -7.538], [3.277, 10.413, -7.516], [6.426, 5.178, -7.516], [3.184, 5.201, -7.505], [6.403, 8.457, -7.428], [0.07, 3.207, -7.436], [3.164, 8.446, -7.42], [3.304, 3.234, -7.351], [4.897, 0.606, -6.58], [1.654, 0.604, -6.579], [4.814, 5.836, -6.572], [1.562, 5.837, -6.569], [1.542, 7.816, -6.507], [4.79, 7.814, -6.508], [4.942, 2.586, -6.491], [1.668, 2.584, -6.49], [4.86, 0.006, -4.684], [4.852, 8.478, -4.661], [4.856, 5.234, -4.682], [4.866, 3.255, -4.65], [1.621, 0.006, -4.684], [1.613, 8.478, -4.661], [1.617, 5.234, -4.68], [1.622, 3.254, -4.649], [3.239, 7.846, -3.74], [3.239, 5.866, -3.74], [3.239, 2.62, -3.74], [3.239, 0.64, -3.74], [6.478, 7.846, -3.74], [6.478, 5.866, -3.74], [6.478, 2.62, -3.74], [6.478, 0.64, -3.74], [6.478, 0.008, -1.87], [6.478, 8.479, -1.87], [6.478, 5.233, -1.87], [6.478, 3.253, -1.87], [3.239, 0.008, -1.87], [3.239, 8.479, -1.87], [3.239, 5.233, -1.87], [3.239, 3.253, -1.87], [4.858, 7.846, -0.935], [4.858, 5.866, -0.935], [4.858, 2.62, -0.935], [4.858, 0.64, -0.935], [1.619, 7.846, -0.935], [1.619, 5.866, -0.935], [1.619, 2.62, -0.935], [1.619, 0.64, -0.935], [1.619, 0.008, 0.935], [1.619, 8.479, 0.935], [1.619, 5.233, 0.935], [1.619, 3.253, 0.935], [4.858, 0.008, 0.935], [4.858, 8.479, 0.935], [4.858, 5.233, 0.935], [4.858, 3.253, 0.935], [6.478, 7.846, 1.87], [6.478, 5.866, 1.87], [6.478, 2.62, 1.87], [6.478, 0.64, 1.87], [3.239, 7.846, 1.87], [3.239, 5.866, 1.87], [3.239, 2.62, 1.87], [3.239, 0.64, 1.87], [3.239, 0.008, 3.74], [3.239, 8.479, 3.74], [3.239, 5.233, 3.74], [3.239, 3.253, 3.74], [6.478, 0.008, 3.74], [6.478, 8.479, 3.74], [6.478, 5.233, 3.74], [6.478, 3.253, 3.74], [1.621, 7.854, 4.692], [1.625, 5.876, 4.634], [1.62, 2.62, 4.691], [1.614, 0.639, 4.662], [4.858, 7.846, 4.685], [4.857, 5.871, 4.635], [4.856, 2.627, 4.694], [4.856, 0.648, 4.646], [1.667, 5.203, 6.475], [4.867, 5.203, 6.479], [4.807, 10.429, 6.485], [1.565, 10.441, 6.518], [4.857, 8.455, 6.575], [1.637, 8.463, 6.584], [1.609, 3.222, 6.586], [4.84, 3.223, 6.591], [0.028, 5.866, 7.305], [3.267, 5.826, 7.406], [3.2, 0.64, 7.393], [6.408, 0.616, 7.425], [0.009, 7.825, 7.517], [3.25, 7.79, 7.529], [6.465, 2.586, 7.529], [3.221, 2.613, 7.573], [0.1, 5.124, 9.094], [3.101, 10.409, 9.195], [3.33, 5.142, 9.276], [6.263, 10.447, 9.265], [0.024, 8.477, 9.412], [3.294, 8.45, 9.434], [6.456, 3.179, 9.445], [3.186, 3.173, 9.493], [1.67, 5.898, 9.935], [4.997, 5.849, 9.958], [1.484, 0.562, 10.08], [4.648, 0.624, 10.258], [1.656, 7.842, 10.354], [4.912, 7.784, 10.354], [4.839, 2.601, 10.453], [1.541, 2.507, 10.501], [1.566, 5.333, 11.764], [5.456, 5.316, 11.762], [0.719, 10.238, 11.796], [3.684, 10.426, 11.882], [0.305, 1.617, 12.253], [3.51, 5.432, 12.248], [5.166, 7.659, 12.375], [1.915, 7.606, 12.39], [4.963, 3.289, 12.409], [2.029, 3.329, 12.474], [5.315, 1.612, 13.68], [1.852, 1.617, 13.709], [3.558, 6.889, 13.685], [0.314, 6.889, 13.712], [3.54, 4.015, 13.804], [0.32, 4.041, 13.829], [5.196, 9.224, 13.886], [2.006, 9.22, 13.878], [3.576, 0.278, 14.828], [0.345, 0.202, 14.874], [5.179, 5.489, 14.822], [1.928, 5.491, 14.828], [3.572, 1.98, 15.372], [0.329, 1.943, 15.429], [5.177, 7.203, 15.41], [1.943, 7.203, 15.408], [5.181, 3.464, 16.241], [1.944, 3.462, 16.246], [0.327, 8.687, 16.287], [3.569, 8.703, 16.28], [3.561, 5.807, 16.484], [0.321, 5.805, 16.486], [1.956, 0.575, 16.502], [5.186, 0.575, 16.5], [0.326, 2.078, 17.37], [3.566, 2.087, 17.36], [1.948, 7.3, 17.372], [5.181, 7.3, 17.369], [0.323, 3.776, 18.008], [3.563, 3.78, 17.997], [1.947, 9.001, 18.027], [5.184, 9.002, 18.027], [0.325, 0.045, 18.89], [3.564, 0.047, 18.893], [1.943, 5.26, 18.881], [5.181, 5.262, 18.881], [0.326, 7.602, 19.101], [3.565, 7.6, 19.098], [1.946, 2.376, 19.088], [5.181, 2.376, 19.086], [0.323, 3.863, 19.97], [3.563, 3.867, 19.964], [1.947, 9.091, 19.967], [5.182, 9.092, 19.965], [0.324, 5.568, 20.614], [3.562, 5.569, 20.611], [1.946, 0.342, 20.621], [5.181, 0.343, 20.621], [0.323, 1.837, 21.489], [3.56, 1.837, 21.491], [1.945, 7.06, 21.492], [5.185, 7.061, 21.493], [0.328, 9.392, 21.702], [3.566, 9.39, 21.703], [1.942, 4.17, 21.697], [5.181, 4.17, 21.697], [0.326, 5.657, 22.579], [3.565, 5.659, 22.574], [1.942, 0.433, 22.568], [5.181, 0.433, 22.568], [0.33, 7.365, 23.202], [3.569, 7.36, 23.208], [1.936, 2.134, 23.213], [5.176, 2.136, 23.212]]}}], "notes_on_the_results": {"notes": ["at electron barriers under 0.37 eV the Fermi level is inside r²SCAN's own conduction band, whose electrons may hold the barrier up", "the search could add or remove atoms at the chemical potentials given, as if from a reservoir, and the interface energy includes what that gained; had the two crystals been their only source, with pure elements left over, the same cells would give 2.12 J/m², or less if those elements reacted in turn"]}, "run_times": ["structure search with the learned potential PET-MAD, 3 runs (201 to 235 atoms): 554 to 877 s each on 16 vCPUs (AMD EPYC, Intel Xeon).", "r²SCAN relaxation in our DFT code (235 atoms): 528 s on 16 vCPUs (Intel Xeon).", "r²SCAN single point in our DFT code (235 atoms): 452 s on 60 vCPUs (Intel Xeon)."]}